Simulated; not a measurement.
{"formula": "YbS", "space_group": "Fm-3m", "property": "an insulator's band gap by Slater's half-occupation idea, a semilocal stand-in for GW", "method": {"name": "the DFT-1/2 method, starting from the crystal as relaxed in r²SCAN", "program": "VASP 6.6.1; Quantum ESPRESSO 7.5 for the free atoms' tabulated potentials", "run_in": "PBEsol-1/2", "in_general": "Ferreira, Marques and Teles's method (2008) adds to PBEsol the change in an atom's potential on losing half an electron, cut off to give the widest gap. It is self-consistent, without spin–orbit coupling. Against Tran and Blaha's measured gaps (2017), ours average 0.3 eV too wide for 32 semiconductors (at worst 1.0), and too narrow for five wide-gap oxides (0.5), seven wide-gap halides (1.0), and copper(I) oxide and halides (0.9). Quantum ESPRESSO's atomic code gives that change in the potential, and VASP the levels. Our own scripts trim the change, add it to the PAW data, choose the shells and radii, and find the band edges.", "caveats": ["Its base functional and its rule for d shells were kept here partly because the alternatives overshot measured gaps further, and this crystal may have been among those compared."]}, "caution": "Some of these results are doubtful; see the notes after them.", "structure": {"cell": {"a": 5.558}, "sites": [["Yb", "4a", 0, 0, 0], ["S", "4b", 0.5, 0.5, 0.5]], "relaxed_in": "r²SCAN", "starting_structure": "a measured one from the Crystallography Open Database"}, "values": {"band_gap_in_PBEsol-1/2_in_eV": 0, "excess_of_the_least_direct_gap_over_the_band_gap_in_PBEsol-1/2_in_eV": null}, "notes_on_the_results": {"notes": ["Band gap in PBEsol-1/2, by VASP, on the structure that r²SCAN gave: none, or under 0.05 eV, as the valence and conduction bands touch or nearly do.", "In plain PBEsol, the valence top's projection on the atoms' orbitals is 93% Yb f. Half an electron was taken from Yb 4f.", "The radius was scanned on a coarser k-mesh, where plain PBEsol gives no gap, and its bands overlap by at least 0.15 eV. With Yb 4f's potential cut off at any of 11 radii from 0.43 to 2.84 Å, there is no gap.", "With the correction, S 3p holds 17% of the top on that mesh, short of the quarter from which a shell is corrected. Correcting it too would give 0.43 eV there, in place of 0.02. That threshold is only a convention, and a like crystal may fall on its other side.", "With the correction, the projection is 83% Yb f and 17% S p at the valence top, and 87% Yb d and 13% S d at the conduction bottom.", "Band gap in r²SCAN itself, by our DFT code in the ground state: none, as the valence and conduction bands overlap, by at least 0.14 eV."]}, "run_times": {"this_calculation": ["VASP, PBEsol-1/2 ground state and band-edge search, with the coarser runs that choose the correction (2 atoms, 8×8×8 k-mesh): 2.5 min on 16 vCPUs (Intel Xeon)."]}}